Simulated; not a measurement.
{"formula": "Rh8SnGe2", "space_group": "Immm", "property": "optical response and colour of a metal", "method": {"name": "r²SCAN", "program": "dft", "known_error": "In our tests on 21 metals, its reflectance near 633 nm missed the measured one by 4 percentage points in the median, but by 19 to 28 in copper, TiN and AuAl₂, and in an earlier test by 38 in VN."}, "notes": ["The spectrum is that of independent particles, without local fields or spin–orbit coupling. The free electrons' damping isn't calculated, but taken as 0.1 eV. The transitions between bands are smeared by 0.1 eV, and their lifetimes, which would smooth peaks and dips, are left out.", "A reflectance is a flat surface's at normal incidence, and the colour is that of its mirror reflection in daylight. They and ε are means over polarisations. The film is free-standing and has that mean ε, and the sunlight is AM1.5G. The sphere is far smaller than the wavelength, and a value for a range is a mean over photon energy.", "The lowest plasmon is taken as the first energy at which ε₁ rises through zero with an ε₂ under 2, or under 5 if that zero is sharp. The strongest peak of energy loss can lie far higher. Over 8 eV ε₁ often grazes zero, so the plasmon can be many eV wide, and another zero could have counted. Its energy hasn't been tested against measurement."], "structure": {"cell": {"a": 4.02, "b": 6.647, "c": 12.116}, "sites": [["Rh", "4g", 0, 0.3008, 0], ["Rh", "4i", 0, 0, 0.1485], ["Rh", "8l", 0, 0.221, 0.3334], ["Sn", "2b", 0, 0.5, 0.5], ["Ge", "4j", 0.5, 0, 0.3144]], "relaxed_in": "r²SCAN", "starting_structure": "a calculated one from the Alexandria database"}, "values": {"unscreened_plasma_energy_of_free_electrons_eV": 3.5, "least_unscreened_plasma_energy_over_polarisations_eV": 3.3, "polarisation_of_plasmon_and_onset": "along b", "lowest_plasmon_eV": 20.77, "interband_onset_eV": null, "reflectance_percent": {"450 nm": 64, "550 nm": 65, "633 nm": 67, "650 nm": 67}, "permittivity_at_633_nm": {"ε1": -11, "ε2": 30}, "interband_ε2": {"0.5 eV": 92, "0.75 eV": 70, "1 eV": 64, "1.25 eV": 46, "1.5 eV": 39, "2 eV": 28, "3 eV": 13, "5 eV": 6.7}, "plasmonic_quality_−ε1/ε2_at_633_nm": 0.36, "colour_CIELAB": {"L*": 85, "a*": 1, "b*": 1, "C*": 1}, "sunlight_absorbed_by_an_opaque_piece_percent": 33, "daylight_through_a_10_nm_film_percent": 16, "width_of_hyperbolic_range_eV": 0.0, "absorption_of_a_small_sphere_in_water_um2_per_um3": {"400 to 700 nm": 13, "700 to 1350 nm": 3.3}, "mean_interband_ε2_from_800_to_2500_nm": 60}, "ground_state": {"method": "r²SCAN", "program": "dft", "energy_above_hull_meV_per_atom": 89, "magnetic_order": "none"}, "notes_on_the_results": {"notes": ["The free electrons' plasma energy is 3.50 eV (3.5 along a, 3.7 along b and 3.3 along c). The plasmon is given for light polarised along b, where the crystal conducts best. That polarisation's ε₁ first rises through zero at 0.80 eV, but with an ε₂ of 62 that is too damped to count as a plasmon. The lowest zero that is sharp, or has little loss, is the plasmon at 20.77 eV.", "For light polarised along b, the ε₂ of the transitions between bands is already over 1 at 0.3 eV, the lowest energy that is looked at, so no onset is given. A clear window, in which it stays under 1 just above the plasmon, is looked for only where the plasmon lies under 5 eV.", "At 633 nm, depending on the polarisation, it reflects 62% along a, 70% along b and 68% along c, a contrast of 8 points.", "The absorption of a small sphere of it in water has no strong, clear peak between 0.5 and 5 eV, but rises to 71 μm² per μm³ by 5 eV. The sphere's plasmon needs ε₁ near −3.5 and a small ε₂.", "From 7.37 eV to 7.72 eV, ε₁ is negative for one polarisation and positive for another, and that is the widest of several such stretches. But to count as hyperbolic it has to be larger in size than ε₂ in both, and no such range is 0.05 eV wide. Within that stretch it comes nearest at 7.42 eV, where ε is 0.10 + 4.3i along a, −0.12 + 4.2i along b and −0.07 + 4.9i along c."]}, "run_times": {"this_property": ["r²SCAN single point with independent-particle optics (11 atoms, 432 k-points, 181 bands, k·p interpolation between the k-points): 4.3 min on 4 vCPUs (Intel Xeon)."]}}